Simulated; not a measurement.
{"formula": "In2SiSeS2", "space_group": "P-1", "property": "lattice thermal conductivity", "of": {"temperature_K": 300}, "method": {"name": "the phonons' Boltzmann equation with three-phonon, four-phonon and isotope scattering, and wave-like tunnelling between branches, on forces from r²SCAN+rVV10", "program": "The DFT code, phono3py 4.13 and FourPhonon 1.3, with our own scripts for the force constants", "known_error": "In our tests near 300 K, some in PBEsol, crystals that were too anharmonic for this method or had imaginary modes came out at 0.3 to 4 times the measured value."}, "notes": ["Se and S are ordered here on sites with like surroundings, over which a real sample may mix them at random. The conductivity is the ordered model's. Scattering by disorder is left out, so the disordered alloy's may be several times lower, above all where it mixes unlike masses.", "An element's sites are numbered in the order in which the structure lists them.", "Wavevectors q are in the reciprocal axes of the conventional cell.", "The remaining notes are on the crystal's structure and ground state.", "The gap in r²SCAN+rVV10 is typically 20 to 30% too narrow, by our tests."], "caution": "Some of these results are doubtful; see the notes after them.", "values": {"conductivity_W_per_m_K": null}, "structure": {"cell": {"a": 6.385, "b": 6.67, "c": 8.23, "alpha": 113.75, "beta": 93.2, "gamma": 102.16}, "sites": [["In", "2i", 0.0146, 0.3762, 0.1477], ["In", "2i", 0.2778, 0.2454, 0.6003], ["Si", "2i", 0.4501, 0.0745, 0.1806], ["Se", "2i", 0.3097, 0.7523, 0.566], ["S", "2i", 0.1277, 0.0224, 0.2253], ["S", "2i", 0.5015, 0.7538, 0.995]], "relaxed_in": "r²SCAN+rVV10", "starting_structure": "a calculated one from the Open Quantum Materials Database"}, "ground_state": {"method": "r²SCAN+rVV10", "program": "dft", "energy_above_hull_meV_per_atom": 107, "magnetic_order": "none"}, "notes_on_the_results": {"notes": ["The conductivity isn't settled, since at 300 K the calculated widths of its phonons are on average 30.0% of their frequencies, counting none as over 100%, and we trust this perturbation theory only up to 8%. Without four-phonon scattering, whose calculated rates are unsure once they are so high, the mean width would be 19.5%. The fitted force constants give no imaginary phonon.", "Much of the heat would pass by tunnelling between modes, which this method overestimates in a crystal of weakly bound layers, chains or molecules. The solution itself came to 0.25 W/(m K), as a mean over directions. That and the figures below may be far off, and count as no values. In our tests, crystals that were too anharmonic mostly came out at 0.4 to 0.9 times their measured conductivities, but CuI at 4 times. The force constants were fitted to the forces in 142 randomly displaced supercells, with Born charges found by perturbation theory with r²SCAN.", "By direction, the solution came to 0.25 W/(m K) along a, 0.22 along b and 0.28 along c, and its principal values are 0.20, 0.23 and 0.33. The lowest lies 37° from the normal to a and c. The lowest isn't settled, since much of it is tunnelling between modes, which this method overestimates across weakly bound layers or chains.", "The heat capacity is 1.46 MJ/(m³ K). In displacements as large as classical thermal motion's, the cubic forces are 19% of the harmonic ones. The strongest bonds set that figure, which says little of a loosely held atom. Over all the modes, most of which carry little heat, the phonons' widths are on average 30.0% of their frequencies, and would be 19.5% without four-phonon scattering. Four-phonon collisions make 37% of the scattering of those that carry the heat.", "Half of the heat is carried by phonons below 52 cm⁻¹, and nine tenths below 447, in a spectrum that reaches 553 and whose widest gap runs from 239 to 322. Half is carried by free paths of over 0.43 nm, in modes that hold 3.7% of the heat capacity. Half is carried by phonons that are faster than 1.0 km/s, and half by those that live longer than 0.51 ps. These medians follow whichever modes still carry the heat, so more scattering can raise them.", "By frequency, in steps of 50 cm⁻¹ from zero, the shares of the heat are 49, 14, 8, 7, 8, 0, 0, 3, 2 and 6%, with 3% above 500. By branch, counted from the lowest at each wavevector, the first 6 carry 10, 14, 14, 2, 4 and 2%, and the other 30 together 53%.", "These are the 8 modes with the largest shares of the heat on this mesh of 693 wavevectors, each with its number of equivalent wavevectors, its frequency, speed and lifetime, and their joint share: branch 3 at q = (1/11, 0, 0), ×2, 13 cm⁻¹, 2.9 km/s, 3.1 ps, 2.5%; branch 2 at q = (0, 1/9, −1/7), ×2, 11 cm⁻¹, 1.7 km/s, 5.8 ps, 2.2%; branch 1 at q = (1/11, −1/9, 0), ×2, 9 cm⁻¹, 1.4 km/s, 9.1 ps, 2.2%; branch 3 at q = (0, 1/9, 0), ×2, 17 cm⁻¹, 2.7 km/s, 2.1 ps, 1.8%; branch 3 at q = (1/11, 0, −1/7), ×2, 21 cm⁻¹, 2.6 km/s, 2.3 ps, 1.8%; branch 3 at q = (0, 1/9, −1/7), ×2, 19 cm⁻¹, 2.7 km/s, 1.9 ps, 1.8%; branch 2 at q = (0, 0, 1/7), ×2, 10 cm⁻¹, 1.8 km/s, 4.4 ps, 1.8%; branch 1 at q = (1/11, 0, 0), ×2, 5 cm⁻¹, 1.3 km/s, 10 ps, 1.7%. The modes nearest Γ also stand for the longer waves that the mesh misses, so their shares, and those of the lowest frequencies, depend on the mesh. The four-phonon rates are sampled at random, so the lifetime and share of a mode that is scattered mostly that way can be far off.", "It would be 23% higher without four-phonon scattering, 1% higher with one isotope of each element, and the same by relaxation times. Tunnelling between modes gives 77% of it, or 0.19 W/(m K), which is left out of the shares of the heat above. Our own correction for the longest sound waves, which phono3py's mesh samples poorly, gives 2% of the conductivity. In grains of 100 nm, whose walls scatter every phonon, it is 0.25 W/(m K), or 100% as much. That includes 0.19 W/(m K) of tunnelling, which was calculated again with the walls' scattering added to the modes' widths. Of the heat in those grains, tunnelling aside, half is carried below 54 cm⁻¹ and nine tenths below 448, and the lowest three branches carry 37%. Tunnelling isn't calculated again for the mean values without four-phonon scattering and with one isotope of each element, but is held at 0.19 W/(m K).", "By the fitted force constants, the lowest optical mode at Γ is 24 cm⁻¹, with 67% of its kinetic energy on In (63% on In1) and 24% on Se; and the lowest mode of the waves that double the cell, at q = (1/2, 1/2, 0), is 12 cm⁻¹, with 81% of its kinetic energy on In (74% on In1) and 12% on Se. Under 40 cm⁻¹ the fit can be off by tens of cm⁻¹, and can hide a weak instability. A mode can be low because its atoms are heavy, so these shares needn't show which atom is held most loosely.", "At 300 K its phonons are strongly damped. Heat then also shifts their frequencies, which is left out, and can change the value by a third or more.", "A separate calculation of its harmonic spectrum, by frozen waves, found no imaginary mode at its own wavevectors."]}, "run_times": {"this_property": ["Drawing of randomly displaced supercells: 2 s on 4 vCPUs (AMD EPYC).", "r²SCAN+rVV10 single point, 146 runs: from 5 s (36 atoms, 2×2×2 k-mesh) to 34 s (60 atoms, 6 k-points) on 16 vCPUs, summing to 40 min.", "r²SCAN DFPT permittivity and Born charges with their ground state (12 atoms, 48 k-points, 180-point k-mesh for the density and further k-points of its own for the field's response): 3.1 min on 16 vCPUs (Intel Xeon).", "phono3py and FourPhonon, phonon Boltzmann transport with three-phonon scattering and randomly sampled four-phonon processes, after a fit of force constants to given forces (12 atoms, 693 three-phonon q-points): 7.3 min on 16 vCPUs (AMD EPYC).", "Together these used 14 vCPU-hours."]}}